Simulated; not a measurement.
{"formula": "KCu4AsS4", "space_group": "P2_1", "property": "relaxed structure and ground state", "method": {"name": "PBE+D3", "program": "dft", "in_general": "The crystal is relaxed with density functional theory in a plane-wave PAW code, using PBE+D3, with spin. That is PBE, a GGA functional, with the D3(BJ) correction for dispersion forces. DFT starts from a learned potential's guess (PET-MAD or PET-OMat) where that lies near the starting structure, and from the starting structure too where the guess goes far. A few collinear magnetic orders are tried wherever a moment survives, and the relaxation keeps the starting symmetry unless such an order lowers it. All this is at 0 K, for perfectly ordered crystals, without zero-point energy, spin–orbit coupling or a Hubbard U."}, "values": {"volume_Å3_per_atom": 18.68, "density_g_per_cm3": 4.41, "formation_energy_eV_per_atom": -0.368, "band_gap_eV": 1.11, "least_direct_gap_eV": 1.11, "magnetic_order": "none"}, "structure": {"cell": {"a": 6.433, "b": 6.293, "c": 9.436, "beta": 102.03}, "sites": [["K", "2a", 0.1789, 0, 0.1378], ["Cu", "2a", 0.1365, 0.4915, 0.3893], ["Cu", "2a", 0.2076, 0.1376, 0.5469], ["Cu", "2a", 0.4227, 0.1168, 0.8753], ["Cu", "2a", 0.4738, 0.8343, 0.5267], ["As", "2a", 0.3011, 0.6438, 0.7427], ["S", "2a", 0.0342, 0.4365, 0.6042], ["S", "2a", 0.1086, 0.9097, 0.8104], ["S", "2a", 0.3396, 0.4419, 0.95], ["S", "2a", 0.4396, 0.6206, 0.3383]], "relaxed_in": "PBE+D3", "starting_structure": "a measured one from the Crystallography Open Database", "before_relaxation": {"space_group": "P2_1", "cell": {"a": 6.616, "b": 6.387, "c": 9.557, "beta": 103.38}, "sites": [["K", "2a", 0.1787, 0, 0.1367], ["Cu", "2a", 0.1379, 0.4965, 0.3891], ["Cu", "2a", 0.2065, 0.1414, 0.5634], ["Cu", "2a", 0.426, 0.1211, 0.8755], ["Cu", "2a", 0.4773, 0.8515, 0.5144], ["As", "2a", 0.2947, 0.6365, 0.7478], ["S", "2a", 0.035, 0.4436, 0.6034], ["S", "2a", 0.1169, 0.9042, 0.8069], ["S", "2a", 0.3341, 0.4398, 0.9491], ["S", "2a", 0.4385, 0.6191, 0.3415]]}}, "measured": ["Measured at an unlisted temperature: a = 6.616 Å, b = 6.387 Å, c = 9.557 Å and β = 103.38° (Yao et al., Journal of Solid State Chemistry, 2012; COD 1562758). The relaxed volume is 4.9% smaller. In the measured cell, the relaxed fractional coordinates put every atom within 0.16 Å of its measured place."], "notes_on_the_results": {"notes": ["Relaxed KCu₄AsS₄: space group P2_1, 20 atoms in the primitive cell, 18.68 Å³ per atom, 4.41 g/cm³", "Neighbours: K has 7 S at 3.06 to 3.56 Å, 2 Cu at 3.28 and 3.54 Å and 1 As at 3.42 Å [1 more As at 3.62 Å]. Cu1 has 4 S (2 at 2.25, 1 at 2.29 and 1 at 3.01 Å) and 3 Cu (1 at 2.58 and 2 at 2.66 Å) [CuS₄, with angles of 87 to 132°]. Cu2 has 4 S (3 at 2.27 to 2.31 and 1 at 3.05 Å) and 4 Cu at 2.58 to 2.66 Å. Cu3 has 4 S at 2.26 to 2.37 Å [CuS₄ tetrahedron, angles 104 to 114°]. Cu4 has 2 S at 2.20 and 2.21 Å (159° apart), 3 Cu (1 at 2.60, 1 at 2.61 and 1 at 2.66 Å) and 1 As at 2.79 Å. As has 3 S (1 at 2.25, 1 at 2.30 and 1 at 2.33 Å), 1 Cu at 2.79 Å and 1 K at 3.42 Å. S1 has 4 Cu (3 at 2.27 to 2.31 and 1 at 3.01 Å), 1 As at 2.33 Å and 1 K at 3.06 Å. S2 has 3 Cu (1 at 2.25, 1 at 2.37 and 1 at 3.05 Å), 1 As at 2.25 Å and 2 K at 3.08 and 3.27 Å. S3 has 2 Cu at 2.26 and 2.28 Å, 1 As at 2.30 Å and 3 K (1 at 3.29, 1 at 3.39 and 1 at 3.56 Å). S4 has 5 Cu at 2.20 to 2.36 Å and 1 K at 3.28 Å.", "DFT ends in this structure both from the starting structure and from a learned potential's guess.", "Formation energy: −0.368 eV per atom, from bcc K (space group Im-3m), fcc Cu (space group Fm-3m), grey As (space group R-3m) and orthorhombic S₈ (space group Fddd).", "Magnetism: no moments survive from a start with parallel spins.", "Band gap (PBE+D3): 1.11 eV, direct, at a point near k = (0.17, 0, −0.17). The conduction bands are as low at the zone-boundary point k = (0, 0, 0.5), to within 0.01 eV. Here k is in the reciprocal axes of the conventional cell."]}, "run_times": {"this_calculation": ["PBE+D3 single point, 3 runs (20 atoms): from 39 s (24 k-points, spin-polarised) to 65 s (108 k-points) on 4 vCPUs (Intel Xeon), summing to 2.4 min.", "PBE+D3 relaxation, 2 runs (20 atoms): 32 s (18 k-points, 6 steps) and 50 s (24 k-points, 8 steps) on 4 vCPUs (Intel Xeon).", "PBE+D3 single point with band energies (20 atoms, 24 k-points, bands at 76 k-points): 27 s on 16 vCPUs (AMD EPYC).", "PBE+D3 single point with band energies, 3 runs (20 atoms, 24 k-points): from 18 s (bands at 11 k-points) to 47 s (bands at 32 k-points) on 4 vCPUs (Intel Xeon), summing to 91 s.", "s-dftd3, D3 dispersion energies at several volumes (20 atoms): 1 s on 4 vCPUs (AMD EPYC).", "Together these used 28 vCPU-minutes."]}}